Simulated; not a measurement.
{"material": "amorphous SiO₂/largely crystalline HfO₂ with an oxide layer of 50% La and 50% Sr", "family": "dipole layers between amorphous silica and largely crystalline hafnia", "design": {"dopant": "La", "codopant": "Sr", "share": 50}, "added_cations_1e14_per_cm2": {"La": 3.63, "Sr": 3.63}, "method": "Learned potentials made this structure. NEP89 quenched the two films, and PET-MAD relaxed them, and then, with every mass set to 25 u, melted the middle of the stack at 5000 K, held it at 3200 K for 4.5 ps, cooled it to 1400 K in 9 ps and then to 100 K, and relaxed it. r²SCAN at 500 eV (PAW, Γ point, dipole correction) then relaxed it for up to 12 steps, towards 0.12 eV/Å. Atoms tagged 0 stayed where the potentials put them, and those tagged 2 moved as one body. The undoped stacks' and crystalline oxides' values were calculated beforehand in the DFT code, with the same PAW files. A threshold shift is the vacuum step of a blank, which is the same stack with a layer of HfO₂, less this stack's.", "check_against_measurements": "This method missed its check: for six elements, differences between mean shifts were 0.32 V off, where 0.25 was allowed and predicting no change gives 0.44. That supports a large change's direction, and not its size. The other quantities are unchecked. Measured with Sr alone, in other stacks: the most negative of five caps of unknown dose (Kirsch et al., Applied Physics Letters, 2008), whose shifts were 0.25 to 0.6 V in size (Sivasubramani et al., VLSI Symposium 2007).", "limits": "There is no silicon channel, gate metal or fixed charge, and the layer was put at the interface by hand. The potentials have no explicit long-range electrostatics. PET-MAD's energies favour large dipoles more than r²SCAN's do, so it probably exaggerates differences between layers. The slab's free faces can set its gap. The melt's height is fixed by an assumed volume for each oxide, which the added thickness mostly repeats.", "note": "This is one small glass. Its step scatters from glass to glass by 0.6 to 1.2 V, depending on the layer, so only the mean of many is a prediction. A state's shares are as the DFT code divides it among the atoms, and another division would give other shares.", "zero_of_the_shifts": "The blank only adds HfO₂ to HfO₂, which should shift nothing, yet its vacuum step lies 0.26 ± 0.05 V from that of the stack with no layer, for an unknown cause. So the zero of these shifts is unsure by about that much, and those from the blank were mostly more negative than the measured ones.", "threshold_shift_of_all_cells_V": {"mean": -0.976, "standard_error": 0.083, "cells": 127, "mean_from_the_stack_with_no_layer": -0.716}, "r2SCAN": {"vacuum_step_hafnia_less_silica_eV": -1.983, "slab_gap_eV": 2.617, "highest_filled_state_shares": {"O": 0.95, "Si": 0.05, "Hf": 0.0, "Sr": 0.0, "La": 0.0}, "lowest_empty_state_shares": {"O": 0.4, "Si": 0.0, "Hf": 0.6, "Sr": 0.0, "La": 0.0}, "threshold_shift_V": 0.687, "largest_force_left_eV_per_angstrom": 0.07, "dopants": {"La": {"effective_coordination_number": 5.91, "oxygen_bond_angstrom": 2.466, "share_of_its_oxygens_on_Si": 0.45, "share_of_its_oxygens_on_Hf": 0.65}, "Sr": {"effective_coordination_number": 4.82, "oxygen_bond_angstrom": 2.518, "share_of_its_oxygens_on_Si": 0.55, "share_of_its_oxygens_on_Hf": 0.59}}, "Si_O_Si_bridges": 39, "oxygens_on_one_Si": 17, "O_O_bonds": 0}, "structure_from_the_learned_potentials": {"cell_angstrom": [10.5, 10.5, 29.0], "elements": "O O Si O O O O Si O O O Si O O O Si O Si Si O O O O O O O Si O Si Si O O O Si O O Si O Si O Si O O O O Si O O Si O Si O O O O Si O O Si O O Si Si O O Si Si O Si Si O O O O Hf O O O O O O O O O Hf Hf O Hf Hf O O Hf O Hf O O O Hf O Hf Hf O O O O O O Hf Hf O O O Hf Hf O O Hf O Hf O O Hf O O O Hf O O O O Hf Hf O Hf O O O Hf O O O O Hf Hf O Sr O Sr O Sr O La O O O La La O O Sr La O", "tags": "100010011000011001001011001001101010111110011001111100111000010011110011221211122212221211122112112121212221221112121211222212211112221121112121111111111111111111", "positions_angstrom": [[4.886, 0.825, 9.599], [10.329, 9.98, 5.34], [3.38, 1.358, 6.044], [6.757, 5.049, 8.237], [0.771, 9.601, 9.853], [6.169, 8.656, 5.54], [4.841, 9.188, 7.723], [1.614, 6.578, 12.674], [3.138, 6.66, 12.064], [3.032, 5.545, 5.115], [8.821, 7.913, 5.416], [7.364, 7.682, 6.084], [7.902, 3.769, 6.268], [8.7, 10.404, 8.614], [3.14, 10.402, 15.715], [0.332, 0.782, 6.159], [10.494, 8.426, 7.449], [5.001, 1.966, 8.377], [10.331, 9.633, 8.538], [9.469, 2.91, 8.265], [6.738, 4.263, 10.754], [4.723, 3.605, 8.865], [4.878, 5.845, 10.121], [10.218, 1.404, 10.225], [10.488, 4.592, 6.56], [1.016, 7.548, 5.15], [9.03, 1.578, 9.11], [3.54, 8.05, 5.778], [9.413, 3.357, 6.704], [4.428, 5.739, 11.68], [7.818, 2.061, 10.044], [0.295, 0.471, 7.762], [1.776, 2.651, 13.885], [10.304, 8.426, 5.818], [1.32, 3.58, 11.204], [1.853, 0.997, 5.723], [0.392, 4.688, 10.591], [5.752, 6.4, 12.448], [10.412, 8.997, 13.336], [3.602, 8.444, 17.524], [0.638, 0.287, 10.947], [9.912, 2.078, 5.836], [6.963, 6.157, 5.78], [8.038, 2.741, 12.564], [0.788, 4.923, 9.059], [3.625, 4.202, 5.882], [1.872, 6.428, 7.281], [9.283, 4.352, 10.782], [7.796, 8.857, 8.905], [3.999, 8.975, 10.336], [5.766, 4.649, 9.446], [1.59, 5.716, 14.018], [3.558, 1.579, 7.65], [3.666, 2.724, 5.192], [10.033, 3.437, 15.566], [4.936, 9.696, 9.301], [7.84, 0.136, 15.17], [4.324, 0.111, 5.576], [2.386, 6.914, 5.797], [5.187, 4.408, 6.249], [7.48, 7.823, 7.683], [6.153, 6.241, 14.056], [4.714, 9.126, 6.121], [2.556, 3.998, 7.105], [9.039, 8.28, 9.711], [8.028, 3.294, 11.067], [3.12, 9.976, 17.272], [2.064, 0.812, 11.468], [6.7, 4.818, 6.626], [1.29, 4.928, 7.517], [2.211, 3.089, 16.481], [6.357, 1.842, 7.618], [6.355, 5.89, 23.82], [1.105, 8.644, 22.06], [2.719, 2.619, 12.197], [1.096, 5.917, 21.868], [6.248, 2.147, 19.471], [7.544, 2.844, 15.39], [4.18, 4.675, 18.053], [4.609, 8.646, 22.048], [4.607, 0.671, 21.863], [6.355, 0.64, 23.816], [5.794, 7.092, 19.136], [2.852, 5.892, 23.814], [9.857, 9.764, 22.357], [8.103, 1.927, 23.453], [2.852, 2.016, 19.429], [8.104, 7.176, 23.45], [1.101, 0.626, 19.699], [4.932, 2.306, 15.763], [10.319, 10.281, 12.275], [4.605, 1.929, 23.447], [4.603, 3.395, 22.058], [4.464, 8.628, 19.416], [8.176, 3.778, 18.008], [9.854, 8.329, 23.885], [7.561, 5.41, 14.156], [8.102, 9.453, 19.358], [6.352, 8.332, 23.872], [8.347, 4.613, 16.043], [4.604, 7.181, 23.442], [6.153, 9.777, 20.174], [6.352, 3.081, 23.881], [1.7, 10.361, 17.922], [1.1, 3.392, 22.057], [9.852, 5.887, 23.82], [8.111, 8.641, 22.06], [2.464, 3.778, 18.396], [9.85, 4.511, 22.35], [9.851, 3.079, 23.878], [6.399, 4.745, 20.23], [0.012, 2.22, 19.455], [7.855, 5.774, 19.183], [2.851, 4.512, 22.35], [8.829, 7.509, 19.284], [2.858, 8.331, 23.871], [0.93, 4.788, 15.714], [9.858, 0.639, 23.829], [8.525, 2.683, 19.599], [3.27, 7.178, 19.87], [2.852, 3.08, 23.877], [2.858, 9.764, 22.346], [8.11, 0.665, 21.872], [4.606, 5.916, 21.864], [4.455, 0.158, 18.098], [1.103, 1.928, 23.449], [2.859, 0.64, 23.814], [1.296, 5.245, 17.676], [5.052, 5.254, 14.702], [7.369, 9.23, 17.558], [4.633, 1.215, 19.873], [6.355, 4.512, 22.352], [8.101, 3.388, 22.057], [1.102, 7.178, 23.449], [8.378, 0.865, 18.679], [9.16, 8.011, 13.227], [8.102, 5.915, 21.868], [4.555, 5.574, 19.823], [9.85, 6.005, 15.871], [3.052, 9.968, 20.261], [1.1, 0.669, 21.868], [9.38, 4.652, 20.106], [6.361, 9.764, 22.346], [3.157, 1.823, 15.209], [4.093, 1.548, 13.305], [3.59, 9.52, 12.449], [2.79, 4.598, 20.259], [5.008, 6.6, 16.705], [1.318, 8.189, 12.93], [8.325, 6.725, 11.466], [10.411, 9.694, 14.774], [9.363, 1.503, 14.314], [0.548, 6.061, 11.516], [10.058, 9.83, 20.169], [6.233, 7.67, 14.772], [5.934, 3.173, 13.801], [6.724, 1.122, 16.948], [7.408, 6.047, 17.166], [6.503, 9.245, 9.724], [0.793, 6.793, 19.638], [8.389, 8.319, 15.66], [4.119, 4.191, 12.106]]}, "structure_after_r2SCAN": {"cell_angstrom": [10.5, 10.5, 29.0], "elements": "O O Si O O O O Si O O O Si O O O Si O Si Si O O O O O O O Si O Si Si O O O Si O O Si O Si O Si O O O O Si O O Si O Si O O O O Si O O Si O O Si Si O O Si Si O Si Si O O O O Hf O O O O O O O O O Hf Hf O Hf Hf O O Hf O Hf O O O Hf O Hf Hf O O O O O O Hf Hf O O O Hf Hf O O Hf O Hf O O Hf O O O Hf O O O O Hf Hf O Hf O O O Hf O O O O Hf Hf O Sr O Sr O Sr O La O O O La La O O Sr La O", "tags": "100010011000011001001011001001101010111110011001111100111000010011110011221211122212221211122112112121212221221112121211222212211112221121112121111111111111111111", "positions_angstrom": [[4.898, 0.825, 9.596], [10.329, 9.98, 5.34], [3.38, 1.358, 6.044], [6.757, 5.049, 8.237], [0.777, 9.618, 9.854], [6.169, 8.656, 5.54], [4.841, 9.188, 7.723], [1.579, 6.706, 12.607], [3.085, 6.754, 11.976], [3.032, 5.545, 5.115], [8.821, 7.913, 5.416], [7.364, 7.682, 6.084], [7.902, 3.769, 6.268], [8.686, 10.434, 8.592], [3.066, 10.619, 15.665], [0.332, 0.782, 6.159], [10.494, 8.426, 7.449], [5.008, 1.967, 8.376], [10.331, 9.633, 8.538], [9.469, 2.91, 8.265], [6.686, 4.296, 10.76], [4.723, 3.605, 8.865], [4.834, 5.883, 10.047], [10.225, 1.44, 10.188], [10.488, 4.592, 6.56], [1.016, 7.548, 5.15], [9.007, 1.592, 9.106], [3.54, 8.05, 5.778], [9.413, 3.357, 6.704], [4.372, 5.831, 11.602], [7.822, 2.096, 10.066], [0.295, 0.471, 7.762], [1.656, 2.588, 13.779], [10.304, 8.426, 5.818], [1.241, 3.671, 11.238], [1.853, 0.997, 5.723], [0.345, 4.779, 10.575], [5.691, 6.501, 12.364], [10.428, 9.149, 13.325], [3.474, 8.687, 17.5], [0.67, 0.348, 10.898], [9.912, 2.078, 5.836], [6.963, 6.157, 5.78], [8.054, 2.875, 12.557], [0.787, 4.957, 9.053], [3.625, 4.202, 5.882], [1.872, 6.428, 7.281], [9.234, 4.454, 10.725], [7.8, 8.885, 8.883], [4.015, 8.973, 10.336], [5.744, 4.674, 9.431], [1.555, 5.86, 13.965], [3.558, 1.579, 7.65], [3.666, 2.724, 5.192], [10.0, 3.71, 15.53], [4.945, 9.696, 9.296], [7.845, 0.362, 15.105], [4.324, 0.111, 5.576], [2.386, 6.914, 5.797], [5.187, 4.408, 6.249], [7.48, 7.823, 7.683], [6.098, 6.436, 13.973], [4.714, 9.126, 6.121], [2.556, 3.998, 7.105], [9.055, 8.326, 9.68], [8.014, 3.371, 11.039], [3.028, 10.223, 17.227], [2.12, 0.884, 11.346], [6.7, 4.818, 6.626], [1.29, 4.928, 7.517], [2.209, 3.41, 16.367], [6.361, 1.844, 7.621], [6.292, 6.217, 23.757], [1.042, 8.971, 21.996], [2.676, 2.684, 12.125], [1.034, 6.243, 21.805], [6.164, 2.444, 19.398], [7.52, 3.084, 15.346], [4.155, 4.999, 17.975], [4.546, 8.973, 21.985], [4.545, 0.998, 21.8], [6.293, 0.967, 23.752], [5.737, 7.393, 19.061], [2.79, 6.218, 23.751], [9.795, 10.091, 22.294], [8.04, 2.254, 23.39], [2.786, 2.308, 19.339], [8.041, 7.503, 23.387], [1.032, 0.945, 19.643], [4.886, 2.507, 15.688], [10.379, 10.43, 12.27], [4.542, 2.256, 23.383], [4.541, 3.721, 21.994], [4.394, 8.918, 19.371], [8.116, 4.098, 17.946], [9.792, 8.656, 23.822], [7.534, 5.651, 14.075], [8.035, 9.764, 19.297], [6.29, 8.658, 23.809], [8.289, 4.864, 15.974], [4.542, 7.508, 23.378], [6.086, 10.092, 20.114], [6.29, 3.408, 23.818], [1.61, 10.652, 17.86], [1.038, 3.719, 21.994], [9.789, 6.214, 23.757], [8.048, 8.968, 21.996], [2.461, 4.076, 18.304], [9.787, 4.838, 22.287], [9.789, 3.406, 23.814], [6.346, 5.053, 20.166], [-0.09, 2.509, 19.408], [7.78, 6.087, 19.081], [2.789, 4.839, 22.287], [8.769, 7.81, 19.19], [2.795, 8.657, 23.808], [0.863, 5.08, 15.703], [9.795, 0.965, 23.766], [8.434, 3.006, 19.549], [3.214, 7.475, 19.85], [2.79, 3.407, 23.814], [2.795, 10.09, 22.283], [8.048, 0.992, 21.809], [4.543, 6.243, 21.801], [4.37, 0.408, 18.028], [1.04, 2.254, 23.386], [2.796, 0.966, 23.751], [1.262, 5.53, 17.655], [5.033, 5.451, 14.671], [7.291, 9.524, 17.509], [4.567, 1.492, 19.795], [6.292, 4.839, 22.288], [8.039, 3.714, 21.994], [1.039, 7.505, 23.386], [8.294, 1.172, 18.64], [9.149, 8.198, 13.193], [8.039, 6.242, 21.805], [4.5, 5.88, 19.76], [9.787, 6.283, 15.843], [2.988, 10.272, 20.204], [1.038, 0.996, 21.805], [9.303, 4.966, 20.043], [6.299, 10.09, 22.283], [3.098, 2.026, 15.149], [4.083, 1.719, 13.274], [3.643, 9.633, 12.422], [2.755, 4.88, 20.183], [4.95, 6.906, 16.614], [1.313, 8.313, 12.899], [8.318, 6.828, 11.496], [10.422, 9.838, 14.767], [9.409, 1.717, 14.283], [0.489, 6.17, 11.481], [9.997, 10.14, 20.11], [6.147, 7.902, 14.623], [5.901, 3.352, 13.732], [6.683, 1.365, 16.858], [7.33, 6.343, 17.059], [6.511, 9.249, 9.72], [0.738, 7.082, 19.558], [8.329, 8.562, 15.584], [4.055, 4.296, 12.069]]}, "run_times": ["melt and quench of 2 cells with the learned potential PET-MAD, 64 runs (162 atoms): 2,197 to 5,242 s each on 4 vCPUs (AMD EPYC, Intel Xeon).", "r²SCAN relaxation, 128 runs (162 atoms): 117 to 1,333 s each on 16 vCPUs (AMD EPYC, Intel Xeon).", "HSE06 single point, 4 runs (162 atoms): 443 to 691 s each on 16 vCPUs (AMD EPYC)."]}